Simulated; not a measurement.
{"formula": "Y8Ni2Pd", "space_group": "C2/m", "property": "Bader charges", "method": {"name": "r²SCAN, with Bader's analysis of the density", "program": "our DFT code", "known_error": "In our tests on over 100 crystals, our DFT code's and VASP's mean charges of an element differed by 0.01 e in the median, and by about 0.3 e at most, in perchlorates, where our DFT code's match a calculation with all the electrons."}, "notes": ["Sites are numbered by element in the order of the structure's list, and are given only where an element's atoms differ by 0.05 e or more.", "A Bader charge is not an oxidation state: in a salt it's usually smaller, and in an alloy it also counts how the atoms share the space.", "Our own script averages the atoms' charges, and gives any maximum of the density on a bond between two like atoms of a non-metal or metalloid to those atoms.", "Electrons between the atoms, as in an electride, count as an atom's unless the density has a maximum there."], "caution": "The crystal's structure or ground state is in some doubt; see the notes after the results.", "values": {"mean_charges_e": {"Y": 1.05, "Ni": -2.75, "Pd": -2.92}, "charges_of_unlike_sites_e": {"Y1": 0.81, "Y2": 1.26, "Y3": 1.0, "Y4": 1.15}, "mean_basin_volumes_Å3": {"Y": 21.4, "Ni": 34.1, "Pd": 41.5}}, "structure": {"cell": {"a": 17.502, "b": 5.06, "c": 6.643, "beta": 107.27}, "sites": [["Y", "4i", 0.0924, 0, 0.4579], ["Y", "4i", 0.1755, 0, 0.9873], ["Y", "4i", 0.3003, 0, 0.6636], ["Y", "4i", 0.4622, 0, 0.2091], ["Ni", "4i", 0.3193, 0, 0.2763], ["Pd", "2a", 0, 0, 0]], "relaxed_in": "r²SCAN", "starting_structure": "a calculated one from the Alexandria database"}, "ground_state": {"method": "r²SCAN", "program": "our DFT code", "energy_above_hull_meV_per_atom": 62, "magnetic_order": "ferromagnetic"}, "notes_on_the_results": {"notes": ["The remaining notes are on the crystal's structure and ground state.", "DFT often gives a metal weak moments that the real one lacks, so this one's may not be real."]}, "run_times": {"this_property": ["Our DFT code, r²SCAN single point with Bader charges (11 atoms, 320 k-points, spin-polarised): 83 s on 16 vCPUs (AMD EPYC)."]}}